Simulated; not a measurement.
{"step": "the O vacancy + H₂ → 2 H on its cations", "site": "a vacancy of O", "place": "6.7 Å into the amorphous In₃GaZn₂O₈ from interface 2, amorphous In₃GaZn₂O₈ over amorphous Al₂O₃", "stack": "amorphous Al₂O₃ on amorphous In₃GaZn₂O₈", "series": ["the reactions of one O vacancy (at O75, a vacancy of O) in a stack of amorphous Al₂O₃ on amorphous In₃GaZn₂O₈, by the reagent", "the step the O vacancy + H₂ → 2 H on its cations, at the O vacancy of amorphous In₃GaZn₂O₈ in a stack of amorphous Al₂O₃ on amorphous In₃GaZn₂O₈, by its depth at interface 1, amorphous In₃GaZn₂O₈ under amorphous Al₂O₃", "the O vacancy + H₂ → 2 H on its cations, at the vacancy that O75 leaves in a stack of amorphous Al₂O₃ on amorphous InGa₃Zn₂O₈, and in stacks made from the same glass, by the channel's share of In among In and Ga"], "model": "The clean cell has 270 atoms and is 11.0 × 11.0 Å in the plane. It repeats 15 Å of amorphous In₃GaZn₂O₈ and 12 Å of amorphous Al₂O₃, with no vacuum. The periodic stack has 15 Å of amorphous In₃GaZn₂O₈ and 12 Å of amorphous Al₂O₃, with two abrupt interfaces and no hydrogen. Both glasses were melted and quenched together, with walls to keep their cations from mixing, on the learned potential NEP89, and then annealed on the learned potential PET-MAD, while a restraint kept the layers from polarising along the normal. This one was chosen from 8 that r²SCAN relaxed, by their energies, gaps, built-in fields and odd coordinations. It was quenched as InGaZnO₄, and In then replaced half of the Ga, evenly in depth and on the sites with more neighbours. r²SCAN aged it by keeping whichever of 882 local disturbances lowered it, and relaxed its atoms and its period at a fixed area. The glass rearranged on that replacement, with atoms moving by up to 2.1 Å, so a site may have other neighbours than in the InGaZnO₄ stack. It is one model of many possible local structures.", "method": "Plane-wave PAW DFT in our DFT code, with waves that fade out about a cutoff of 510 eV and end at 561, the one k-point (¼, ¼, ¼) and 0.01 eV of Gaussian smearing. A model of springs sketched routes for this step, with its possible partners and the sides from which they meet. PET-MAD and another learned potential followed those, and proposed 7 routes. The meta-GGA r²SCAN took a single point at each one's top, and relaxed the ends of the lowest 4, with all atoms free in a fixed lattice. It ran a climbing-image nudged elastic band of five inner images on 2 of them, and the one with about the lowest top is given, with a preference for the named bonds and for low ends. The screened hybrid HSE06 then relaxed that route's ends and band again. The values in the double range-separated hybrid HISS are single points on HSE06's structures. The values in r²SCAN+rVV10 and the GGA RPBE are single points on r²SCAN's structures. The periodic images of each stage's fitted dipole are removed by this study's own model of layered dielectrics. Every functional's start, top and end were solved with a search for lower electronic states. This is one step at one site of one model, and another mechanism can be lower. The energies have no vibrations, tunnelling or temperature.", "known_errors": "Against 10 measured activation energies of H₂'s reaction with dangling bonds and of the H's loss, with zero-point terms, HSE06 was 0.35 eV off on average (16% of their size). That missed our marks, but beat predicting no change between like cases. The others' mean misses were: HISS 0.36 eV (17%), r²SCAN 0.39 eV (18%). At the Si and Ge of a channel, its barriers counted from H₂ in the gas were on average 0.33 eV too low (21%), and its energies to free an H atom 0.48 eV too high (18%). Some of the measured barriers count from H₂ dissolved in the oxide, which could move that first error by 0.1 eV (6%) either way. Those are all in Si, SiGe, SiC or SiO₂, and no other material's, passivant's or step's energy was checked. In 162 cases drawn at random, a wider search from another seed found a top over 0.1 eV lower in r²SCAN for 11, by up to 1.05 eV (65% of its barrier). In 124 cases, VASP's r²SCAN barrier on the same structures differed by 0.01 eV on average (0.9%). A site alone was relaxed once from the clean stack's structure, with no search for lower forms. ", "notes": ["In HSE06 and r²SCAN the program warned that an end may lie above its minimum, which would make the barrier from it too low.", "In HSE06 an atom over 5 Å away moves by over 0.4 Å between the ends, so the energies may include a change in the stack itself.", "In HSE06 the path from the start has to climb at least 1.11 eV out of a well past the top, which is more than its barrier. So no rate is given that way.", "In HSE06 the path passes a well of at least 1.11 eV, so it is more than one step, and only one of its tops was climbed.", "In HSE06 the path dips at least 1.11 eV under its end on that side of the top, so the barrier from that dip is higher.", "In r²SCAN the path from the end has to climb at least 1.07 eV out of a well past the top, which is more than its barrier. So no rate is given that way.", "In r²SCAN the path passes a well of at least 1.07 eV, so it is more than one step, and only one of its tops was climbed.", "In r²SCAN the path dips at least 0.80 eV under its start on that side of the top, so the barrier from that dip is higher.", "The two paths differ in whether Ga11–O264, In38–O224, Zn44–O104, In21–O72, In36–O224, Zn44–O264 and O134–Al179 change, so some of the functionals' spread may come from that.", "In HSE06, HISS, r²SCAN, r²SCAN+rVV10 and RPBE the start has two electrons in the stack's own bands, or on atoms further from the site. Its energy then may depend on this thin cell, so no barrier or reaction energy uses it.", "In HSE06 and HISS the top has two electrons in the stack's own bands, or on atoms further from the site. Its energy then may depend on this thin cell, so no barrier or reaction energy uses it."], "conventions": "The reaction energy is the end's less the start's. Each is this route's own local minimum, with the reactants or the products side by side, and their lowest form can lie well under it. Atoms keep their numbers in the clean stack, but for added ones and the site's own H, which follow those, and z runs across the layers. Each near atom is given in one periodic image, so a bond may cross the cell's edge. An IAO charge is an atom's charge in our DFT code's intrinsic atomic orbitals.", "bonds_in_HSE06": {"broken": ["Ga11–O264", "In34–O256", "In36–O242", "In36–O243", "In37–O68", "In38–O224", "Zn44–O104", "Zn57–O100", "Zn57–O127", "H271–H272"], "formed": ["In17–H272", "Ga20–O67", "In21–O72", "In33–H271", "In34–O243", "In36–O224", "In36–H271", "Zn44–O264", "Zn57–O68", "O134–Al179"]}, "eV over the neutral site alone and H₂ in the gas": {"end": {"HSE06": 1.74, "HISS": 1.64}}, "paths": {"HSE06": {"distance_along_it_angstrom": [0.0, 0.8, 2.53, 4.73, 7.24, 8.98, 11.17], "uncorrected_energy_eV": [0.0, 0.13, 0.38, 0.84, -0.34, 0.47, 0.77], "lengths_angstrom": {"Ga11–O264": [2.09, 2.09, 2.41, 2.54, 2.58, 2.64, 2.59], "In17–H271": [2.43, 2.39, 2.43, 2.9, 4.16, 3.86, 3.29], "In17–H272": [2.26, 2.33, 2.28, 2.2, 2.02, 1.9, 1.87], "Ga20–O67": [2.98, 2.99, 2.82, 2.18, 2.09, 2.13, 2.04], "In21–O72": [2.99, 3.0, 2.59, 2.41, 2.45, 2.59, 2.44], "In33–H271": [3.16, 3.42, 3.18, 2.9, 2.64, 2.04, 1.85], "In34–O243": [4.27, 4.27, 4.08, 3.22, 2.74, 2.34, 2.36], "In34–O256": [2.36, 2.36, 2.47, 2.64, 2.73, 2.73, 2.97], "In36–O224": [3.57, 3.56, 2.42, 2.19, 2.24, 2.27, 2.31], "In36–O242": [2.24, 2.26, 2.39, 2.92, 3.09, 3.01, 3.05], "In36–O243": [2.41, 2.41, 2.38, 3.56, 3.72, 3.92, 3.83], "In36–H271": [2.57, 3.12, 2.64, 2.26, 3.3, 2.96, 1.95], "In37–O68": [2.09, 2.09, 2.11, 2.12, 2.28, 2.28, 3.06], "In37–H272": [2.24, 2.21, 2.24, 2.73, 2.82, 2.94, 1.98], "In38–O224": [2.2, 2.19, 3.27, 3.54, 3.47, 3.47, 3.42], "Zn44–O104": [2.21, 2.21, 2.56, 2.64, 2.67, 2.73, 2.69], "Zn44–O264": [2.66, 2.66, 2.21, 2.11, 2.1, 2.07, 2.09], "Zn57–O68": [3.23, 3.23, 3.22, 3.21, 2.03, 2.11, 1.98], "Zn57–O100": [2.25, 2.27, 2.21, 2.35, 2.74, 2.6, 2.76], "Zn57–O127": [2.14, 2.13, 2.14, 2.15, 3.34, 3.14, 3.4], "O134–Al179": [2.55, 2.55, 2.41, 2.35, 2.2, 2.1, 2.24], "H271–H272": [0.75, 0.74, 0.75, 0.8, 2.5, 2.41, 2.15]}}, "r²SCAN": {"distance_along_it_angstrom": [0.0, 2.7, 4.3, 5.41, 8.9, 11.22, 13.52], "uncorrected_energy_eV": [0.0, 0.09, 0.19, 0.27, -0.8, 1.37, 0.63], "lengths_angstrom": {"In17–H271": [2.42, 2.1, 2.19, 2.51, 4.47, 3.04, 3.25], "In17–H272": [2.28, 3.21, 2.44, 2.16, 1.96, 2.31, 1.85], "Ga20–O67": [2.7, 2.14, 2.18, 2.16, 2.04, 2.06, 2.03], "In33–H271": [3.19, 3.1, 3.68, 2.93, 2.7, 1.83, 1.83], "In34–O243": [4.03, 3.0, 3.43, 3.31, 2.52, 2.35, 2.33], "In34–O256": [2.49, 2.63, 2.62, 2.62, 2.75, 2.61, 2.94], "In36–O242": [2.39, 2.86, 2.56, 2.63, 3.15, 3.08, 3.01], "In36–O243": [2.4, 3.63, 3.23, 3.38, 3.82, 3.87, 3.83], "In36–H271": [2.65, 1.99, 2.7, 2.46, 3.55, 2.78, 1.93], "In37–O68": [2.12, 2.12, 2.13, 2.13, 2.31, 2.3, 2.84], "In37–H272": [2.25, 2.37, 2.39, 2.41, 2.77, 2.93, 2.06], "Zn57–O68": [3.21, 3.19, 3.22, 3.22, 1.98, 2.14, 1.99], "Zn57–O100": [2.2, 2.28, 2.28, 2.31, 2.97, 2.6, 2.77], "Zn57–O127": [2.13, 2.14, 2.12, 2.12, 3.45, 3.1, 3.37], "H271–H272": [0.74, 1.23, 0.75, 0.75, 2.83, 0.97, 2.17]}}}, "hydrogen's_vibrations_in_r²SCAN": {"moving_atoms_with_all_others_held": ["H271", "H272"], "harmonic_modes_per_cm": {"start": [499, 557, 654, 910, 1034, 4276], "top": ["537i", 431, 912, 966, 1249, 1416], "end": [587, 651, 730, 973, 1457, 1611]}, "zero_point_energy_to_add_eV": {"barrier": {"H": -0.183, "D": -0.13}, "reverse_barrier": {"H": -0.064, "D": -0.045}, "reaction_energy": {"H": -0.119, "D": -0.084}}}, "electrons_in_HSE06": {"gap of amorphous In₃GaZn₂O₈, eV": 2.26, "start": {"iao_charges": {"H271": 0.05, "H272": 0.03, "In17": 1.11, "In36": 1.11, "In37": 1.13, "In33": 1.06}}, "top": {"iao_charges": {"H271": 0.14, "H272": -0.09, "In17": 1.12, "In36": 1.12, "In37": 1.15, "In33": 1.09}}, "end": {"iao_charges": {"H271": -0.23, "H272": -0.23, "In17": 1.05, "In36": 1.06, "In37": 1.1, "In33": 1.04}, "localised orbitals over the valence edge of amorphous In₃GaZn₂O₈": [{"eV": 0.46, "spin": "both", "filling": 1.0, "largest_shares": {"H271": 0.26, "H272": 0.1, "O243": 0.08, "O64": 0.06}}]}}, "ends_in_HSE06": {"start": [{"atom": "H271", "bonds_angstrom": {"H272": 0.749}}, {"atom": "H272", "bonds_angstrom": {"H271": 0.749}}, {"atom": "In17", "bonds_angstrom": {"O95": 2.1, "O243": 2.114, "O131": 2.13, "O64": 2.157, "O238": 2.159}}, {"atom": "In36", "bonds_angstrom": {"O206": 2.13, "O245": 2.14, "O261": 2.214, "O242": 2.237, "O70": 2.365, "O243": 2.406}}, {"atom": "In37", "bonds_angstrom": {"O203": 2.08, "O68": 2.089, "O261": 2.124, "O242": 2.165, "O100": 2.254}}, {"atom": "In33", "bonds_angstrom": {"O247": 2.128, "O243": 2.151, "O237": 2.151, "O67": 2.152, "O127": 2.194}}], "end": [{"atom": "H271", "bonds_angstrom": {"In33": 1.846, "In36": 1.946}, "bond_angles_degrees": [167.9]}, {"atom": "H272", "bonds_angstrom": {"In17": 1.872, "In37": 1.981}, "bond_angles_degrees": [139.9]}, {"atom": "In17", "bonds_angstrom": {"H272": 1.872, "O131": 2.096, "O95": 2.115, "O243": 2.161, "O238": 2.186, "O64": 2.469}}, {"atom": "In36", "bonds_angstrom": {"H271": 1.946, "O245": 2.114, "O206": 2.172, "O224": 2.312, "O261": 2.332, "O70": 2.332}}, {"atom": "In37", "bonds_angstrom": {"H272": 1.981, "O242": 2.023, "O203": 2.067, "O100": 2.107, "O261": 2.119}}, {"atom": "In33", "bonds_angstrom": {"H271": 1.846, "O247": 2.161, "O127": 2.199, "O243": 2.205, "O237": 2.209, "O67": 2.28}}]}, "near_atoms_in_HSE06_angstrom": {"start": {"H272": [-0.02, -1.08, -0.66], "H271": [0.45, -0.5, -0.71], "In17": [-1.84, 0.16, -1.15], "In36": [0.18, 0.11, 1.78], "O242": [2.09, -0.03, 0.62], "O243": [-0.57, 1.46, -0.07], "O261": [0.52, -2.06, 1.5], "O64": [-1.76, -1.98, -0.92], "In37": [1.91, -2.07, -0.1], "O245": [-1.82, -0.63, 1.9], "O131": [-0.71, -0.42, -2.86], "O100": [2.28, -0.99, -2.05], "In33": [1.06, 2.6, -0.9], "In29": [-1.48, -2.73, 1.1], "O224": [-1.3, 3.35, 2.05], "Zn45": [1.03, 0.27, -3.25], "O206": [1.42, 1.45, 2.88], "O95": [-3.72, -0.19, -0.29], "O203": [0.87, -3.39, -1.32], "Zn57": [3.53, 0.26, -0.66], "In22": [-0.57, -2.63, -2.73], "Zn56": [0.67, 3.18, 2.36], "O247": [1.58, 2.09, -2.9], "O127": [3.23, 2.38, -0.75], "O70": [0.14, -0.78, 3.97], "O237": [1.47, 3.95, 0.72], "Zn60": [-3.84, -2.09, -0.78], "O238": [-3.09, 1.12, -2.63], "Zn43": [-1.9, -0.56, 3.94], "O68": [3.83, -2.86, 0.11], "In19": [-2.46, -0.18, -4.14], "O104": [-1.86, -3.48, 3.24], "O67": [0.14, 4.32, -1.81], "In21": [0.71, -5.26, -0.31], "O72": [2.2, -4.29, 2.1], "Zn54": [3.42, 4.11, 0.15], "In34": [-1.79, 4.64, -2.65], "In38": [-1.37, 5.42, 2.78], "Ga20": [2.6, -5.48, -2.99], "Zn44": [-2.29, -3.1, 5.37], "O256": [-3.82, 5.05, -3.78], "Ga11": [-1.9, -0.7, 7.33], "Al179": [-0.62, 1.71, 7.42], "O264": [-1.43, -2.67, 7.85], "O134": [1.7, 2.04, 8.45]}, "top, those over 0.1 Å from the start": {"H272": [0.0, 0.0, 0.0], "H271": [0.77, 0.15, 0.12], "In17": [-1.76, 0.29, -1.29], "In36": [-0.14, 0.3, 2.18], "O242": [2.27, 0.02, 0.56], "O243": [-0.77, 2.05, -0.86], "O261": [0.53, -1.88, 1.59], "O64": [-1.65, -1.85, -0.91], "In37": [1.91, -1.95, -0.07], "O245": [-1.96, -0.7, 1.96], "In33": [1.14, 2.78, -1.04], "In29": [-1.41, -2.65, 1.07], "O224": [-1.03, 2.3, 2.09], "O206": [1.51, 1.37, 2.97], "O95": [-3.59, -0.07, -0.31], "O203": [0.88, -3.34, -1.19], "Zn57": [3.64, 0.31, -0.7], "Zn56": [0.76, 3.12, 2.36], "O247": [1.63, 2.16, -3.0], "O70": [0.0, -0.75, 4.12], "Zn60": [-3.73, -1.97, -0.8], "O238": [-3.13, 1.14, -2.73], "Zn43": [-2.09, -0.9, 3.97], "O104": [-1.82, -3.22, 3.29], "O67": [0.57, 4.69, -1.93], "In21": [0.96, -5.12, -0.02], "O72": [2.24, -4.43, 1.9], "Zn54": [3.54, 4.11, 0.14], "In34": [-1.53, 4.71, -2.51], "In38": [-1.34, 5.72, 2.99], "Ga20": [2.39, -5.54, -2.85], "Zn44": [-2.4, -3.1, 5.86], "Ga11": [-1.99, -0.44, 7.3], "Al179": [-0.5, 1.79, 7.46], "O264": [-1.52, -2.89, 7.77]}, "end, those over 0.1 Å from the start": {"H272": [-0.14, -0.14, -0.33], "H271": [0.78, 1.58, 0.58], "In17": [-1.63, 0.4, -1.33], "In36": [-0.04, 0.44, 1.93], "O242": [2.58, -0.12, 0.47], "O243": [-0.97, 2.45, -1.19], "O261": [0.49, -1.79, 1.5], "O64": [-1.72, -2.05, -1.01], "In37": [1.34, -1.45, -0.41], "O131": [-0.71, -0.49, -2.99], "O100": [2.17, -0.95, -2.28], "In33": [1.18, 2.73, -0.81], "In29": [-1.46, -2.59, 1.04], "O224": [-1.09, 2.49, 2.08], "O206": [1.57, 1.49, 2.95], "O95": [-3.45, -0.02, -0.33], "O203": [0.88, -3.26, -1.3], "Zn57": [4.19, -0.71, -0.41], "In22": [-0.65, -2.72, -2.78], "Zn56": [0.77, 3.22, 2.33], "O127": [3.37, 2.58, -0.63], "O70": [0.09, -0.67, 3.98], "O237": [1.59, 4.16, 0.82], "Zn60": [-3.69, -1.92, -0.87], "O238": [-3.13, 1.07, -2.78], "Zn43": [-1.93, -0.72, 3.98], "O68": [4.13, -2.65, -0.05], "In19": [-2.5, -0.27, -4.19], "O104": [-1.8, -3.17, 3.25], "O67": [0.68, 4.69, -1.85], "In21": [1.02, -4.96, -0.02], "O72": [2.31, -4.18, 1.9], "Zn54": [3.57, 4.28, 0.18], "In34": [-1.42, 4.47, -2.32], "In38": [-1.32, 5.79, 2.97], "Ga20": [2.36, -5.63, -2.79], "Zn44": [-2.37, -3.02, 5.87], "O256": [-3.98, 4.89, -3.78], "Ga11": [-1.97, -0.36, 7.3], "Al179": [-0.42, 1.84, 7.43], "O264": [-1.53, -2.87, 7.77], "O134": [1.62, 2.09, 8.31]}}, "other_routes_in_r²SCAN": ["Its top lies 0.00 eV over the given one's, and in it O242–H272 also breaks and H271–H272 doesn't change as named.", "Its end relaxed to the start's bonds, or most of the way."], "run_times": ["r²SCAN relaxation in our DFT code (270 atoms): 64 s on 16 vCPUs (AMD EPYC).", "r²SCAN single point with a search for lower states in our DFT code, 5 runs (269 to 271 atoms): 129 to 237 s each on 16 vCPUs (AMD EPYC, Intel Xeon).", "sketches of the reaction's routes from a model of springs: 6 s on 2 vCPUs (AMD EPYC).", "searches for saddles and their ends with a learned potential, and not DFT (271 atoms): 33 s on one shared H100.", "r²SCAN single point in our DFT code, 7 runs (271 atoms): 51 to 77 s each on 16 vCPUs (AMD EPYC).", "r²SCAN relaxation of a reaction's end in our DFT code, 17 runs (269 to 271 atoms): 88 to 571 s each on 16 vCPUs (AMD EPYC, Intel Xeon).", "search of the reaction's routes with the learned potential PET-MAD (271 atoms): 1,230 s on 16 vCPUs (AMD EPYC).", "r²SCAN elastic band in our DFT code, 2 runs (271 atoms): 3,606 to 3,679 s each on 16 vCPUs (AMD EPYC).", "HSE06 relaxation in our DFT code (270 atoms): 32 s on one H200.", "HSE06 single point with a search for lower states in our DFT code (270 atoms): 598 s on 32 vCPUs (AMD EPYC).", "HSE06 relaxation of a reaction's end in our DFT code, 3 runs (269 to 271 atoms): 23 to 29 s each on one H200.", "HSE06 elastic band in our DFT code (271 atoms): 204 s on one H200.", "HSE06 single point with a search for lower states in our DFT code, 3 runs (269 to 271 atoms): 35 to 39 s each on one H200.", "HSE06 single point with a search for lower states in our DFT code (271 atoms): 42 s on one H100.", "HISS single point with a search for lower states in our DFT code, 2 runs (269 to 271 atoms): 59 to 79 s each on one H200.", "HISS single point with a search for lower states in our DFT code (270 atoms): 909 s on 32 vCPUs (Intel Xeon).", "HISS single point with a search for lower states in our DFT code, 2 runs (271 atoms): 57 to 58 s each on one H100.", "RPBE single point with a search for lower states in our DFT code, 5 runs (269 to 271 atoms): 125 to 152 s each on 16 vCPUs (AMD EPYC).", "r²SCAN+rVV10 single point with a search for lower states in our DFT code, 5 runs (269 to 271 atoms): 139 to 189 s each on 16 vCPUs (AMD EPYC).", "r²SCAN displacements of hydrogen in our DFT code, 3 runs (271 atoms): 367 to 414 s each on 16 vCPUs (AMD EPYC)."]}